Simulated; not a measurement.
{"formula": "MnSn2", "space_group": "I4/mcm", "property": "relaxed structure and ground state", "method": {"name": "r²SCAN+rVV10", "program": "dft", "spin_orbit_shift_from": {"band gap": "r²SCAN+rVV10+SOC", "formation energy": "r²SCAN+rVV10+SOC"}, "in_general": "The crystal is relaxed with density functional theory in a plane-wave PAW code, using r²SCAN+rVV10, with spin. That is r²SCAN, a meta-GGA functional, with the nonlocal rVV10 term for dispersion forces. DFT starts from a learned potential's guess (PET-MAD or PET-OMat) where that lies near the starting structure, and from the starting structure too where the guess goes far. A few collinear magnetic orders are tried wherever a moment survives, and the relaxation keeps the starting symmetry unless such an order lowers it. All this is at 0 K, for perfectly ordered crystals, without zero-point energy, spin–orbit coupling or a Hubbard U.", "caveats": ["In our tests, without rVV10, r²SCAN made most magnetic metals' net moments too large, a few by over half. A weak moment can be several times too large, and even a large one may not be real."]}, "notes": ["In our tests, without rVV10, r²SCAN made most magnetic metals' net moments too large, a few by over half. A weak moment can be several times too large, and even a large one may not be real."], "caution": "Some of these results are doubtful; see the notes after them.", "values": {"volume_Å3_per_atom": 20.64, "density_g_per_cm3": 7.84, "formation_energy_eV_per_atom": -0.035, "cohesive_energy_eV_per_atom": 3.5, "band_gap_eV": 0.0, "formation_energy_with_spin_orbit_eV_per_atom": -0.032, "band_gap_with_spin_orbit_eV": 0.0, "magnetic_order": "antiferromagnetic", "net_spin_moment_μB_per_formula_unit": 0.0, "largest_atomic_spin_moment_μB": 3.51}, "structure": {"cell": {"a": 6.689, "c": 5.535}, "sites": [["Mn", "4a", 0, 0, 0.25], ["Sn", "8h", 0.1652, 0.6652, 0]], "relaxed_in": "r²SCAN+rVV10", "starting_structure": "a measured one from the Crystallography Open Database", "before_relaxation": {"space_group": "I4/mcm", "cell": {"a": 6.644, "c": 5.421}, "sites": [["Mn", "4a", 0, 0, 0.25], ["Sn", "8h", 0.1614, 0.6614, 0]]}}, "measured": ["Measured at 157 K: a = 6.644 Å and c = 5.421 Å (Dong and DiSalvo, Acta Crystallographica E, 2005; COD 2207460). The relaxed volume is 3.5% larger. In the measured cell, the relaxed fractional coordinates put every atom within 0.04 Å of its measured place."], "notes_on_the_results": {"notes": ["Relaxed MnSn₂: space group I4/mcm, 6 atoms in the primitive cell, 20.64 Å³ per atom, 7.84 g/cm³", "Neighbours: Mn has 2 Mn at 2.77 Å and 8 Sn at 2.86 Å. Sn has 4 Mn at 2.86 Å and 11 Sn at 3.13 to 3.54 Å.", "Formation energy: −0.035 eV per atom, from antiferromagnetic δ-Mn (space group Im-3m, lower in r²SCAN+rVV10 than its usual form) and grey Sn (space group Fd-3m).", "Magnetism: antiferromagnetic, with no net moment. Spins are opposed in half of the Mn–Mn pairs at 2.77 Å. The moments within atomic spheres, whose radii are about 0.4 of each atom's shortest bond and so grow with it, are Mn ±3.51 μB.", "This is the lowest state found from nine collinear starts. On the structure relaxed from parallel spins, rougher runs with fewer k-points give the states these energies in meV per Mn, by the share of Mn–Mn pairs that are opposed: this order (half at 2.72 Å and all at 4.75 Å), −73; none at 2.72 Å and half at 4.75 Å, −56; all at 2.72 Å and all at 4.75 Å, −4.8; parallel, 0. With each relaxed and with the full k-points, this state lies 87 meV per Mn below parallel spins. The list leaves out further states, from +15.3 up.", "This order shifts atoms by up to 0.03 Å, which is averaged out in the structure above.", "Band gap (r²SCAN+rVV10): none, so it is a metal. The density of states at the Fermi level, averaged over about 0.1 eV, is 0.36 per eV per atom.", "In r²SCAN+rVV10 it is a metal with spin–orbit coupling and without it. The coupling hardly changes the density of states at the Fermi level.", "Spin moments in μB with the coupling (and without it, on the same k-mesh), given without their signs, and started from the ground state's own along c: Mn 3.51 (3.51). Orbital moments aren't counted.", "In r²SCAN+rVV10 the coupling raises the formation energy by 0.003 eV per atom, to −0.032."]}, "run_times": {"this_calculation": ["r²SCAN+rVV10 single point, 6 runs (spin-polarised): from 7 s (6 atoms, 96 k-points) to 34 s (6 atoms, 9×9×9 k-mesh) on 4 vCPUs (AMD EPYC), summing to 1.9 min.", "r²SCAN+rVV10 single point, 8 runs (spin-polarised): from 4 s (12 atoms, 128 k-points, light settings) to 19 s (24 atoms, 192 k-points) on 16 vCPUs, summing to 82 s.", "r²SCAN+rVV10 relaxation, 7 runs (spin-polarised): from 6 s (6 atoms, 7×7×7 k-mesh, 5 steps) to 67 s (24 atoms, 96 k-points, 5 steps) on 16 vCPUs, summing to 2.6 min.", "r²SCAN+rVV10 single point with band energies (24 atoms, 192 k-points, bands at 66 k-points, spin-polarised): 35 s on 16 vCPUs (AMD EPYC).", "r²SCAN+rVV10 single point with density of states (24 atoms, 75 k-points, 600-point k-mesh for the density of states, spin-polarised): 35 s on 16 vCPUs (Intel Xeon).", "r²SCAN+rVV10+SOC single point with density of states (24 atoms, 75 k-points, 600-point k-mesh for the density of states): 23 min on 16 vCPUs (Intel Xeon).", "Together these used 7.6 vCPU-hours."]}}